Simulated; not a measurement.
{"property": "capture of carriers at a defect's level", "host": "monoclinic HfO₂", "formula": "HfO2", "space_group": "P2_1/c", "defect": "Al on a site of Hf next to Sc on a site of Hf", "symbol": "Al_Hf–Sc_Hf", "level": "(-1/-2)", "series": ["Capture at the levels of Al_Hf–Sc_Hf in monoclinic HfO₂", "Capture at the (-1/-2) level of Al_Hf in monoclinic HfO₂, alone and with a neighbouring defect", "Capture at the (-1/-2) level of Sc_Hf in monoclinic HfO₂, alone and with a neighbouring defect"], "method": "Every value is calculated by DFT, and not measured, in our plane-wave PAW DFT code. Each is under its method's name: the screened hybrid HSE06; DD-r²SCAN, which is r²SCAN with a share of 1/ε∞ = 0.22 of unscreened exact exchange; the middle-range hybrid HISS; or plain r²SCAN, whose gap is too narrow. The cell has 144 sites, on r²SCAN's lattice, with one mean-value k-point and smooth cutoffs centred on 510 eV (HSE06 and HISS) and 540 eV (DD-r²SCAN and r²SCAN). Each charge's start came from a search of many sites, shapes and spins in r²SCAN and HSE06, on an earlier build. HSE06 relaxed those starts. To find two states that a downhill path joins, one charge's structure is then given the other charge and relaxed. Each method relaxed both states at those spins, and followed each along the line through the minima, with closed shells kept unpolarised. Lower electronic states were searched for at both minima's structures, and not at the other points. The points take a looser SCF tolerance than the default, which moved a test's energy by under 0.2 meV. Where the carrier leaves its orbital on the defect, the difference of the two curves is extended as a straight line. Levels have Kumagai and Oba's correction (Phys. Rev. B 89, 195205), and count from that method's own band edges. The ions beyond the cell are added, as a second vibration that a point charge displaces, to the relaxation energies, Huang–Rhys factors, light, barriers and cross-sections. Cross-sections follow Alkauskas, Yan and Van de Walle (Phys. Rev. B 90, 075202), on each method's anharmonic curves. All take HSE06's electron–phonon coupling with the bands within 26 meV of the edge, uncorrected for the cell's charge, and a point charge's Sommerfeld factor at HSE06's harmonic mean mass. That analysis is by our own code. There is no spin–orbit coupling, dispersion term, vibrational entropy or narrowing of the gap by vibrations.", "lab_check": {"result": "This kind missed most of the marks that were set before it was compared with measurements. Only its levels passed. The figures are HSE06's, mostly for Si, Ge and GaN, and no gate oxide or silicon nitride was checked.", "levels": "Passed in HSE06 and DD-r²SCAN, and missed in the other two. 55 of 57 were found, and missed by 0.13 eV on average (10% of the gap), and by up to 0.67. DD-r²SCAN's missed by 0.13, HISS's by 0.18 and r²SCAN's by 0.28. Differences within a host missed by 0.14 eV, which is 90% of their mean size, though those over 0.2 eV had the right sign in 93% of pairs. The only three in oxides (Ga₂O₃ and ZnO) were all about 0.4 eV too shallow (34 to 71% of their depth). HSE06's gaps of GaN and AlN are 8% too narrow, and the other hybrids' 5 to 16% too wide. Oxides' gaps may be further off.", "relaxation_energies": "Missed. 20 were too large by 0.17 eV on average (53% of the measured mean), as an offset and not a factor, and the other hybrids' were larger still. In GaN about 0.07 eV of that comes from how the measured ones are defined. Changes within a host were good to 28%, and those over 0.1 eV had the right sign in 96% of pairs. Ten phonon energies were 37% too low, largely as they leave out the ions beyond the cell.", "light": "Missed. All 16 energies were too low, by 0.45 eV on average (17%; DD-r²SCAN's missed by 12% and HISS's by 11%) and by up to 1.3 in ZnO, though changes over 0.2 eV within a host all had the right sign. Ten widths in GaN were within 11% on average, but their order was unreliable.", "cross_sections": "Missed badly. 30 of 44 got a value. The 16 that release under three times their relaxation energy were off by a median factor of 10, and by up to 10⁵. The other 14 were off by a median factor of about 6,000, and by up to 10¹⁰ or more, nearly all too low, as were all 7 at attractive centres.", "barriers": "Missed. The cross-sections' own had a value for only 11, which missed by 0.02 eV on average, or as much as their size. Of the 16 classical barriers on the curves, 8 were under 0.1 eV, and the rest were 0.12 to 2.3 eV. So a high barrier or a small cross-section here doesn't show that the real capture is slow."}, "known_error": "A random sample, of 69 levels of 25 defects, was repeated in HSE06 in a cell about twice as large, at one k-point. In gaps over 2 eV the levels moved by 0.3% of the gap on average, the relaxation energies by 1.5% of their mean and the barriers by 5% of theirs. In narrower gaps those were 1.3%, 7% and 27%, the last mostly in a few cases. Cross-sections typically moved under twofold, but at worst by over 10⁵ (in Ge). By the later, fuller set of those repeats, about one in nine distances between the minima, and one in seven Huang–Rhys factors, moved by 10% or more. Searching 26 crossings in all coordinates changed their barriers by about 20% of their mean, and lowered 5 by over 0.1 eV. In a small cell, VASP's HSE06 repeated 172 sums of the two relaxation energies to 0.3% of their mean in the wider gaps, and to 0.5% in the narrower. In one more it ended in another electronic state, and was 55% higher. A barrier that rests on an extended curve is rough. Searching 61 defects again, with three times the random moves, found a lower state at 7 of their 183 stable charges (4%).", "definitions": "Q is the mass-weighted distance along the straight line from the higher charge's minimum (x = 0) to the lower's (x = 1). A charge's relaxation energy is its energy at the other's structure above its own minimum. Its phonon energy is from the cell's curvature along Q about that minimum, and its Huang–Rhys factor counts the phonons in its relaxation. A barrier on the curves is the least classical energy at which the two states meet, with the carrier at its band's edge. Tunnelling or a crossing off the line can make a real activation energy far lower, and a repulsive centre's field adds to it. Marcus's is (released − λ)²/4λ, for the mean relaxation energy λ, where the two are within twofold. A capture is inverted if it releases more than the final charge's relaxation energy. Light's energies are vertical ones, between the level and that band's edge. They're given where they lie in the gap and both charges keep the carrier on the defect, and don't show that it glows. A width is at half height, for a Gaussian. It takes one vibration along the line for all those in the cell, and so is narrower than they would give wherever soft and stiff ones both take part. A cross-section is for direct capture by many phonons alone, into one final structure, and is the coefficient over √(3kT/m), with the density-of-states mass. It leaves out capture through excited or hydrogen-like states, other vibrations, Auger capture and light, so a real one can be far larger. The carrier is taken to be in its band, though many oxides trap holes by themselves. A host's atom between the sites, with an empty site beside it, has sometimes just swung aside by about 1 Å, with its bonds whole. A small v is a vacancy.", "notes_with_values_in_HSE06_unless_they_name_another_method": ["In this host HSE06 traps a hole with no defect, about 0.11 eV from its band's edge. So a defect binds one only by as much as its level is deeper than that.", "Some of these results are doubtful; see the notes after them."], "band_gap_eV": {"HSE06": 5.72, "DD-r²SCAN": 6.58, "HISS": 6.58, "r²SCAN": 4.59}, "level_above_valence_band_eV": {"HSE06": 1.28, "DD-r²SCAN": 1.73, "HISS": 1.76, "r²SCAN": 0.59}, "distance_between_the_minima_u½Å": {"HSE06": 3.6, "DD-r²SCAN": 3.62, "HISS": 3.66, "r²SCAN": 3.27}, "longest_move_of_an_atom_Å": {"HSE06": 0.4, "DD-r²SCAN": 0.38, "HISS": 0.37, "r²SCAN": 0.36}, "part_of_each_relaxation_energy_from_ions_beyond_the_cell_eV": 0.28, "states": [{"charge": -1, "net_spin_μB": 1, "structure_in_HSE06": "One Al lies 0.35 Å from a 7-fold site of Hf, with 6 O at 1.84 to 2.17 Å. One Sc lies on a 7-fold site of Hf, with 7 O at 2.03 to 2.77 Å. Those two atoms are 4.17 Å apart.", "relaxation_is_a_rough_one_from_an_extended_curve_in": "HSE06 and r²SCAN", "relaxation_energy_eV": {"HSE06": 1.28, "DD-r²SCAN": 1.3, "HISS": 1.48, "r²SCAN": 1.01}, "phonon_energy_meV": {"HSE06": 31, "DD-r²SCAN": 32, "HISS": 33, "r²SCAN": 27}, "Huang_Rhys_factor": {"HSE06": 36.0, "DD-r²SCAN": 36.0, "HISS": 40.0, "r²SCAN": 30.0}}, {"charge": -2, "net_spin_μB": 0, "structure_in_HSE06": "One Al lies on a 7-fold site of Hf, with 6 O at 1.85 to 2.15 Å. One Sc lies on a 7-fold site of Hf, with 7 O at 2.05 to 2.43 Å. Those two atoms are 3.71 Å apart.", "relaxation_energy_eV": {"HSE06": 2.03, "DD-r²SCAN": 2.07, "HISS": 2.15, "r²SCAN": 1.73}, "phonon_energy_meV": {"HSE06": 40, "DD-r²SCAN": 40, "HISS": 41, "r²SCAN": 40}, "Huang_Rhys_factor": {"HSE06": 47.0, "DD-r²SCAN": 48.0, "HISS": 50.0, "r²SCAN": 40.0}}], "electron_capture": {"reaction": "Al_Hf–Sc_Hf(-1) + e⁻ → Al_Hf–Sc_Hf(-2)", "centre": "repulsive", "energy_released_eV": {"HSE06": 4.44, "DD-r²SCAN": 4.85, "HISS": 4.81, "r²SCAN": 4.0}, "Marcus's_barrier_eV": {"HSE06": 1.18, "DD-r²SCAN": 1.49, "HISS": 1.23, "r²SCAN": 1.26}, "emitted_light_eV": {"HSE06": 2.41, "DD-r²SCAN": 2.78, "HISS": 2.66, "r²SCAN": 2.27}, "its_width_at_0_K_eV": {"HSE06": 0.68, "DD-r²SCAN": 0.68, "HISS": 0.69, "r²SCAN": 0.65}, "absorbed_light_that_frees_the_carrier_eV": {"DD-r²SCAN": 6.15, "HISS": 6.3}, "direct_multiphonon_cross_section_at_300_K_cm²": {"HSE06": "under 1e-24", "DD-r²SCAN": "under 1e-24", "HISS": "under 1e-24", "r²SCAN": "under 1e-24"}, "in_HSE06": {"coupling_eV_per_u½Å": 0.023, "coupling_taken_at": "Al_Hf–Sc_Hf(-1)", "Sommerfeld_factor_at_300_K": 0.009}}, "hole_capture": {"reaction": "Al_Hf–Sc_Hf(-2) + h⁺ → Al_Hf–Sc_Hf(-1)", "centre": "attractive", "energy_released_eV": {"HSE06": 1.28, "DD-r²SCAN": 1.73, "HISS": 1.76, "r²SCAN": 0.59}, "barrier_rests_on_an_extended_curve_in": "HSE06, DD-r²SCAN, HISS and r²SCAN", "barrier_on_the_curves_eV": {"HSE06": 0.0, "DD-r²SCAN": 0.03, "HISS": 0.02, "r²SCAN": 0.06}, "Marcus's_barrier_eV": {"HSE06": 0.02, "DD-r²SCAN": 0.0, "HISS": 0.0, "r²SCAN": 0.11}, "emitted_light_eV": {"DD-r²SCAN": 0.43, "HISS": 0.28}, "absorbed_light_that_frees_the_carrier_eV": {"HSE06": 3.31, "DD-r²SCAN": 3.8, "HISS": 3.92, "r²SCAN": 2.32}, "doubts_on_the_cross_section": "A value over 1.4e-14 cm² passes what s-wave scattering allows at 300 K, so it only shows that the capture is very fast.", "direct_multiphonon_cross_section_at_300_K_cm²": {"HSE06": 2.8e-12, "DD-r²SCAN": 1.1e-12, "HISS": 1.5e-12, "r²SCAN": 3.4e-13}, "its_range_among_the_hybrids_in_decades": 0.4, "in_HSE06": {"coupling_eV_per_u½Å": 0.042, "coupling_taken_at": "Al_Hf–Sc_Hf(-1)", "Sommerfeld_factor_at_300_K": 30.0, "coefficient_at_300_K_cm³_per_s": 1.8e-05, "cross_section_cm²": {"150 K": 6.1e-12, "450 K": 1.6e-12}, "its_activation_energy_near_300_K_eV": -0.03}}, "agreement_between_methods": {"the_level_lies": {"in the gap's lower half": "HSE06, DD-r²SCAN, HISS and r²SCAN"}, "the_lower_barrier_on_the_curves_is": {"the hole's": "HSE06, DD-r²SCAN, HISS and r²SCAN"}, "the_electron's_capture_is": {"inverted": "HSE06, DD-r²SCAN, HISS and r²SCAN"}, "the_hole's_capture_is": {"inverted": "HSE06, DD-r²SCAN and HISS", "not inverted": "r²SCAN"}, "range_of_λ_among_the_hybrids_as_percent_of_its_mean": 10}, "atoms_in_HSE06": {"orbital_that_takes_the_carrier": "By Löwdin's projections at x = 0.5 and one k-point, which can make like atoms differ, it has 50% on O2 (mostly p) and 31% on O13 (mostly p), and 5% on the half of the atoms that is furthest from the defect.", "bonds_and_near_distances_that_change_most_Å_from_-1_to_-2": ["O2–Sc1 2.767 → 2.107", "O2–O13 2.16 → 2.60", "O3–Al1 1.932 → 2.154", "O11–Sc1 2.213 → 2.432", "O8–Sc1 2.104 → 2.310", "Hf1–O15 2.126 → 2.211", "O10–Al1 2.173 → 2.094"], "columns": "atom | place at x = 0, in Å from the defect's middle | move to x = 1, in Å | moments at x = 0 and 1, in μB | Bader charges likewise", "nearest_atoms": ["Al1 | -1.47 -1.44 0.33 | 0.11 0.17 -0.08 | 0.01 0.00 | 2.59 2.59", "Sc1 | 1.47 1.44 -0.33 | -0.22 -0.15 -0.03 | 0.01 0.00 | 2.17 2.18", "O1 | 0.16 -2.31 0.40 | 0.01 0.00 0.00 | 0.01 0.00 | -1.46 -1.46", "O2 | -0.87 0.00 -0.68 | 0.37 0.15 0.05 | 0.59 0.00 | -1.08 -1.48", "O3 | -2.54 -2.73 1.29 | -0.01 -0.01 0.00 | 0.00 0.00 | -1.49 -1.45", "O4 | -0.79 -0.60 1.94 | 0.03 0.01 0.02 | 0.01 0.00 | -1.44 -1.44", "O5 | 0.20 2.85 0.40 | -0.01 0.03 0.00 | 0.00 0.00 | -1.36 -1.36", "O6 | -2.18 -2.54 -1.24 | 0.04 0.05 0.00 | 0.00 0.00 | -1.47 -1.47", "O7 | 0.61 2.01 -2.17 | -0.02 0.02 -0.05 | 0.00 0.00 | -1.37 -1.36", "O8 | 2.97 2.52 -1.33 | -0.02 -0.02 -0.01 | 0.00 0.00 | -1.40 -1.41", "O9 | 2.03 -0.08 1.06 | 0.02 -0.02 0.02 | 0.00 0.00 | -1.41 -1.41", "O11 | 2.55 2.46 1.30 | -0.01 0.00 0.03 | 0.00 0.00 | -1.41 -1.41", "O12 | 2.47 -0.17 -1.56 | 0.01 -0.02 -0.01 | 0.00 0.00 | -1.41 -1.41", "O13 | -2.76 0.02 -1.72 | -0.08 0.01 -0.03 | 0.33 0.00 | -1.17 -1.37", "Hf1 | -1.08 0.96 -2.57 | -0.01 -0.06 0.09 | 0.00 0.00 | 2.76 2.75", "O14 | 0.13 -0.52 -3.28 | -0.01 -0.03 0.00 | 0.00 0.00 | -1.36 -1.36", "O15 | -1.75 2.44 -3.95 | -0.01 -0.01 0.01 | 0.00 0.00 | -1.41 -1.42"]}, "curves_in_HSE06": {"columns": "x | Q in u½Å | the cell's energy in eV above its own minimum, of Al_Hf–Sc_Hf(-1) | of Al_Hf–Sc_Hf(-2). Brackets mark a point that the curve leaves out, as one charge's electrons are changing their state there or before it, and a dash one that wasn't obtained.", "points": ["-1.11 | -3.99 | 2.633 | (7.993)", "-0.85 | -3.07 | 1.432 | 6.142", "-0.59 | -2.13 | 0.631 | 4.441", "-0.33 | -1.21 | 0.184 | 3.083", "0.00 | 0.00 | 0.000 | 1.747", "0.25 | 0.90 | 0.083 | 1.017", "0.50 | 1.80 | 0.295 | 0.482", "0.75 | 2.70 | 0.578 | 0.133", "1.00 | 3.60 | (0.854) | 0.000", "1.26 | 4.56 | (1.151) | 0.206", "1.44 | 5.18 | – | 0.652", "1.60 | 5.78 | – | 1.463", "1.75 | 6.32 | – | 2.672"]}, "host_crystal": {"primitive_cell_Å": ["5.1136 0.0000 -0.0068", "0.0000 5.1816 0.0000", "-0.8647 0.0000 5.2237"], "supercell_matrix": [[-1, 2, -1], [1, 2, 1], [2, -1, -1]], "nearest_image_Å": 12.4, "means_over_directions_in_r²SCAN": {"optical_permittivity": 4.55, "static_permittivity": 17.6, "mean_longitudinal_optical_phonon_meV": 83}, "masses_of_one_band_and_valley_in_HSE06": {"electron": {"density_of_states": 1.6, "harmonic_mean": 1.3}, "hole": {"density_of_states": 3.1, "harmonic_mean": 2.7}}}, "notes_on_the_results": {"notes_with_values_in_HSE06_unless_they_name_another_method": ["Al_Hf–Sc_Hf(-1) is never the lowest charge (a negative U), by at least 0.33 eV: 0 and -2 are equal at 1.59 eV from the valence band's edge.", "This Al_Hf–Sc_Hf(-2) lies 0.02 eV above the lowest that was found at that charge. The level between the two charges' lowest states is at 1.25 eV from the valence band's edge.", "In the search for starts this pair at -2 lay above its separated parts at every Fermi level, so there it isn't bound, and would last only while they can't move.", "In DD-r²SCAN the carrier changes its orbital on the defect between the minima. The curves keep to one orbital, so barriers beyond that change are less sure."]}, "run_times": ["HSE06 relaxation and search for lower electronic states in our DFT code, 3 runs (144 atoms): 32 to 39 s each on one H100.", "HSE06 in our DFT code: both charges' relaxations, the points of both curves, and the searches for lower electronic states (144 atoms): 263 s on one H100.", "HSE06 relaxation of the perfect supercell, and band edges in the primitive cell, in our DFT code (144 atoms): 19 s on one H200.", "HSE06 electron–phonon couplings with the band edges in our DFT code (144 atoms): 159 s on one H100.", "DD-r²SCAN in our DFT code: both charges' relaxations, the points of both curves, and the searches for lower electronic states (144 atoms): 299 s on one H100.", "DD-r²SCAN relaxation of the perfect supercell, and band edges in the primitive cell, in our DFT code (144 atoms): 17 s on one H200.", "HISS in our DFT code: both charges' relaxations, the points of both curves, and the searches for lower electronic states (144 atoms): 374 s on one H100.", "HISS relaxation of the perfect supercell, and band edges in the primitive cell, in our DFT code (144 atoms): 49 s on one H200.", "r²SCAN in our DFT code: both charges' relaxations, the points of both curves, and the searches for lower electronic states (144 atoms): 1,379 s on 32 vCPUs (AMD EPYC 9755).", "r²SCAN relaxation of the perfect supercell, and band edges in the primitive cell, in our DFT code (144 atoms): 20 s on 32 vCPUs (AMD EPYC)."]}